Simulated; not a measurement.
{"formula": "C12H13Br2OP", "space_group": "Cc", "property": "relaxed structure and formation energy", "method": {"name": "r²SCAN+rVV10", "program": "dft", "known_error": "On molecular and organic crystals with hydrogen in our tests, none with a Hubbard U, it put 14 formation energies 0.1 eV per atom below their measured enthalpies, and made volumes 5% too small, on average. Its competing phases and elements may have used any of our builds. Put on one zero, their energies agreed within 0.13 meV per atom in nine of ten, but about one magnetic run in fifty ended in another state."}, "notes": ["The hull is built from a list of measured and predicted phases of these elements, in the same method. Most of those were relaxed by a learned potential and then loosely by DFT, which in a few left the potential's cell as it was.", "The formation energy leaves out zero-point energy, which matters with so much hydrogen.", "The cohesive energy is relative to free atoms, and not to free molecules.", "An organic compound can lie far above the hull and still keep, since its bonds change only over high barriers.", "The groups are judged by their atoms' distances, and leave out bonds to metals.", "A label such as C1 counts that element's sites, in the structure's order.", "Our list of phases has no other structure of this formula, so none was compared.", "In a crystal of molecules, the gap in r²SCAN+rVV10 was typically 35 to 45% narrower than by G₀W₀ in our tests."], "structure": {"cell": {"a": 13.639, "b": 9.799, "c": 10.915, "beta": 119.9}, "sites": [["C", "4a", 0, 0.0353, 0], ["C", "4a", 0.0145, 0.1751, 0.9939], ["C", "4a", 0.1457, 0.3828, 0.6961], ["C", "4a", 0.1732, 0.1604, 0.8299], ["C", "4a", 0.1926, 0.2419, 0.7291], ["C", "4a", 0.2513, 0.2013, 0.6653], ["C", "4a", 0.2601, 0.3035, 0.5707], ["C", "4a", 0.3062, 0.0664, 0.6806], ["C", "4a", 0.3415, 0.4592, 0.2624], ["C", "4a", 0.3569, 0.3187, 0.2567], ["C", "4a", 0.4138, 0.4677, 0.8847], ["C", "4a", 0.4433, 0.2519, 0.3722], ["H", "4a", 0.0561, 0.0221, 0.594], ["H", "4a", 0.0832, 0.2283, 0.0819], ["H", "4a", 0.2023, 0.2178, 0.9279], ["H", "4a", 0.0825, 0.145, 0.7879], ["H", "4a", 0.1523, 0.4365, 0.7875], ["H", "4a", 0.214, 0.0609, 0.8526], ["H", "4a", 0.2905, -0.0045, 0.7457], ["H", "4a", 0.3004, 0.2629, 0.1615], ["H", "4a", 0.3412, 0.3051, 0.5739], ["H", "4a", 0.2747, 0.0206, 0.5762], ["H", "4a", 0.3977, 0.078, 0.7269], ["H", "4a", 0.4039, 0.3587, 0.891], ["H", "4a", 0.4581, 0.1439, 0.3681], ["P", "4a", 0.219, 0.4667, 0.6143], ["O", "4a", 0.1571, 0.4348, -0.0026], ["Br", "4a", 0.1503, 0.2573, 0.368], ["Br", "4a", 0.4792, 0.1191, 0.062]], "relaxed_in": "r²SCAN+rVV10", "before_relaxation": {"source": "a measured one from the Crystallography Open Database", "space_group": "Cc", "cell": {"a": 14.135, "b": 9.884, "c": 10.877, "beta": 118.95}, "sites": [["C", "4a", 0, 0.0274, 0], ["C", "4a", 0.0194, 0.1638, 0.9962], ["C", "4a", 0.1575, 0.3815, 0.7072], ["C", "4a", 0.1911, 0.1566, 0.8394], ["C", "4a", 0.2056, 0.2414, 0.736], ["C", "4a", 0.2605, 0.2064, 0.6691], ["C", "4a", 0.2643, 0.3123, 0.5724], ["C", "4a", 0.3176, 0.075, 0.6813], ["C", "4a", 0.346, 0.4609, 0.2709], ["C", "4a", 0.3657, 0.3243, 0.2664], ["C", "4a", 0.4149, 0.4658, 0.8892], ["C", "4a", 0.4518, 0.2622, 0.3772], ["H", "4a", 0.0453, 0.0232, 0.5789], ["H", "4a", 0.0769, 0.2056, 0.0723], ["H", "4a", 0.1485, 0.2052, 0.8717], ["H", "4a", 0.1549, 0.074, 0.7952], ["H", "4a", 0.1731, 0.4262, 0.7955], ["H", "4a", 0.2605, 0.1361, 0.9178], ["H", "4a", 0.2665, 0.002, 0.653], ["H", "4a", 0.3201, 0.2738, 0.1875], ["H", "4a", 0.3373, 0.3196, 0.5842], ["H", "4a", 0.3502, 0.0773, 0.6218], ["H", "4a", 0.3726, 0.0618, 0.777], ["H", "4a", 0.4032, 0.3737, 0.8932], ["H", "4a", 0.4648, 0.1706, 0.3724], ["P", "4a", 0.2253, 0.4699, 0.6243], ["O", "4a", 0.1661, 0.4295, 0.0138], ["Br", "4a", 0.1583, 0.2684, 0.3747], ["Br", "4a", 0.4998, 0.1243, 0.0791]]}}, "values": {"formation_energy_eV_per_atom": -0.133, "energy_above_hull_meV_per_atom": 165, "cohesive_energy_eV_per_atom": 4.69, "band_gap_eV": 3.68, "gap_is_direct": true, "least_direct_gap_eV": 3.68, "density_g_per_cm3": 1.91, "volume_Å3_per_atom": 10.9, "magnetic_order": "none", "covalent_groups_of_non_metals_per_formula_unit": {"C12H13Br2OP": 1}, "dimensions_of_bonding": 0, "is_polar": true, "nearest_neighbours_Å": {"C–H": 1.08, "C–C": 1.36, "P–O": 1.48, "C–Br": 2.0}, "neighbours": {"C1, C2, C10, C11 and C12": "1 H at 1.08 Å and 2 C at 1.39 to 1.40 Å (C–C–C 120°)", "C3 and C7": "1 H at 1.09 Å, 1 C at 1.49 Å, 1 P at 1.83 Å and 1 Br at 2.00 to 2.01 Å", "C4 and C8": "3 H at 1.09 Å and 1 C at 1.49 Å", "C5 and C6": "3 C at 1.36 to 1.49 Å", "C9": "2 C at 1.40 Å (120° apart) and 1 P at 1.80 Å", "H1, H2, H3, H4, H5, H6, H7, H8, H9, H10, H11, H12 and H13": "1 C at 1.08 to 1.09 Å", "P": "1 O at 1.48 Å and 3 C (1 at 1.80 and 2 at 1.83 Å)", "O": "1 P at 1.48 Å", "Br1 and Br2": "1 C at 2.00 to 2.01 Å"}, "lowest_mixture_of_other_formulas": [{"formula": "C4H12PBr", "space_group": "P6_3mc", "share_of_atoms": 0.535, "formation_energy_eV_per_atom": -0.288}, {"formula": "C", "share_of_atoms": 0.295}, {"formula": "(H3O)Br", "space_group": "R3m", "share_of_atoms": 0.145, "formation_energy_eV_per_atom": -0.827, "structure_is_from": "the Materials Project"}, {"formula": "PBr3", "space_group": "Pnma", "share_of_atoms": 0.013, "formation_energy_eV_per_atom": -0.396, "structure_is_from": "the Materials Project"}, {"formula": "H3PO4", "space_group": "P2_1/c", "share_of_atoms": 0.011, "formation_energy_eV_per_atom": -1.641, "structure_is_from": "the Materials Project"}], "energy_above_that_mixture_meV_per_atom": 165}, "measured": ["The calculation began from the structure of COD 2007274 (Tissot et al., Acta Crystallographica C, 1998, doi:10.1107/S0108270197018179)."], "notes_on_the_results": {"notes": ["DFT reaches this structure both by itself and after a learned potential has taken the relaxation's first steps. No distortion of lower symmetry was looked for, except any that an order of spins or orbitals brings, so the crystal may be unstable against one.", "The strongest bonds, judged by their lengths, form separate C₁₂H₁₃POBr₂ groups, and the shortest contact between those is H–H at 2.25 Å. Between atoms other than H it is C–O at 3.12 Å.", "The formation energy is relative to graphite, H₂ molecules, black P (measured enthalpies usually start from red P or else from white P, which lies higher), O₂ molecules and solid Br₂.", "No moments survive from a start with parallel spins.", "The band gap is direct, at a point near k = (0, 0.13, 0). Here k is in the reciprocal axes of the conventional cell."]}, "run_times": {"relaxation_and_ground_state": ["The learned potential PET-MAD, first guess at the structure, which DFT may not use (58 atoms): 36 s on 4 vCPUs (AMD EPYC).", "r²SCAN+rVV10 single point, 2 runs (58 atoms, 18 k-points, spin-polarised): 18 to 21 s each on 16 vCPUs (AMD EPYC).", "r²SCAN+rVV10 relaxation, 4 runs (58 atoms): from 14 s (18 k-points, 2 steps) to 72 s (18 k-points, 16 steps) on 16 vCPUs, summing to 2.3 min.", "r²SCAN+rVV10 single point with band energies, 3 runs (58 atoms, 18 k-points): from 12 s (bands at 6 k-points) to 28 s (bands at 55 k-points) on 16 vCPUs (AMD EPYC), summing to 55 s.", "Together these used 65 vCPU-minutes."]}}